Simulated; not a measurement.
{"formula": "MnB2", "space_group": "P6/mmm", "property": "relaxed structure and ground state", "method": {"name": "r²SCAN0", "program": "dft", "in_general": "The crystal is relaxed with density functional theory in a plane-wave PAW code, using r²SCAN0, a hybrid of r²SCAN with a quarter of exact exchange, with spin. DFT starts from a learned potential's guess (PET-MAD or PET-OMat) where that lies near the starting structure, and from the starting structure too where the guess goes far. A few collinear magnetic orders are tried wherever a moment survives, and the relaxation keeps the starting symmetry unless such an order lowers it. All this is at 0 K, for perfectly ordered crystals, without zero-point energy, spin–orbit coupling, a Hubbard U or long-range dispersion forces. Here r²SCAN relaxes each crystal first and searches its magnetic orders. r²SCAN0 then relaxes it again on a coarser k-mesh, and its energy is corrected to the usual mesh by the change that r²SCAN shows between the two. In HSE06, where we tested it, that leaves an error of about 2 meV per atom in an insulator, and up to 20 in a metal. Where both functionals give a crystal no moments and a gap of over 0.15 eV, and r²SCAN shows that the coarser mesh displaces its structure, that is corrected in the same way.", "caveats": ["In a magnetic alloy or element, r²SCAN0 has several states of the d orbitals, and one of lower symmetry may lie below this one. In our tests in HSE06 one did in four of eight such metals, by 0.04 to 0.21 eV per atom. Opposed spins can themselves lower the symmetry and reach such a state, so the difference between the two orders may be off by as much."]}, "notes": ["In a magnetic alloy or element, r²SCAN0 has several states of the d orbitals, and one of lower symmetry may lie below this one. In our tests in HSE06 one did in four of eight such metals, by 0.04 to 0.21 eV per atom. Opposed spins can themselves lower the symmetry and reach such a state, so the difference between the two orders may be off by as much.", "r²SCAN0 began from r²SCAN's result, and ran on a coarser k-mesh. Its energy is corrected to the usual mesh by the change that r²SCAN shows between the two, which in a metal leaves it uncertain by 5 to 20 meV per atom."], "values": {"volume_Å3_per_atom": 8.46, "density_g_per_cm3": 5.01, "formation_energy_eV_per_atom": -0.176, "magnetic_order": "antiferromagnetic", "net_spin_moment_μB_per_formula_unit": 0.0, "largest_atomic_spin_moment_μB": 3.75}, "structure": {"cell": {"a": 3.04, "c": 3.172}, "sites": [["Mn", "1a", 0, 0, 0], ["B", "2d", "1/3", "2/3", 0.5]], "relaxed_in": "r²SCAN0", "starting_structure": "a measured one from the Crystallography Open Database", "before_relaxation": {"space_group": "P6/mmm", "cell": {"a": 3.007, "c": 3.037}, "sites": [["Mn", "1a", 0, 0, 0], ["B", "2d", "1/3", "2/3", 0.5]]}}, "measured": ["Measured at an unlisted temperature: a = 3.007 Å and c = 3.037 Å (Acta Chemica Scandinavica, 1960; COD 9015638). The relaxed volume is 6.8% larger."], "notes_on_the_results": {"notes": ["Relaxed MnB₂: space group P6/mmm, 3 atoms in the primitive cell, 8.46 Å³ per atom, 5.01 g/cm³", "Neighbours: Mn has 12 B at 2.37 Å and 6 Mn at 3.04 Å. B has 3 B at 1.76 Å and 6 Mn at 2.37 Å.", "Formation energy: −0.176 eV per atom, from antiferromagnetic δ-Mn (space group Im-3m, not its usual form) and α-rhombohedral B (space group R-3m).", "Magnetism: antiferromagnetic, with no net moment. Spins are parallel out to 3.04 Å, and opposed in all of the Mn–Mn pairs at 3.17 Å and in all at 4.39 Å. The spins form alternating (001) layers, 3.2 Å apart. The moments within atomic spheres, whose radii are about 0.4 of each atom's shortest bond and so grow with it, are Mn ±3.75 μB. r²SCAN searched the magnetic orders from nine collinear starts, and its best with opposed spins was then relaxed in r²SCAN0, as were parallel spins. In r²SCAN0 it lies 119 meV per Mn below them, give or take 60 on these k-meshes. In r²SCAN itself, the best order with opposed spins lies 212 meV per Mn below parallel spins.", "r²SCAN had relaxed the crystal to 7.87 Å³ per atom.", "Band gap (r²SCAN0): not settled. The run ends with no gap, but an unscreened hybrid keeps a slight overlap of bands that its start had, so a gap of a few tenths of an eV isn't ruled out."]}, "run_times": {"this_calculation": ["r²SCAN single point, 15 runs: from 3 s (6 atoms, 605 k-points, spin-polarised) to 11 s (3 atoms, 9,196 k-points, spin-polarised) on 4 vCPUs (AMD EPYC), summing to 97 s.", "r²SCAN relaxation, 2 runs (spin-polarised): 9 s (6 atoms, 882 k-points, 6 steps) and 10 s (3 atoms, 1,911 k-points, 9 steps) on 4 vCPUs (AMD EPYC).", "r²SCAN relaxation, 3 runs (spin-polarised): from 4 s (6 atoms, 800 k-points, 7 steps) to 10 s (6 atoms, 792 k-points, 9 steps) on 16 vCPUs (AMD EPYC), summing to 21 s.", "r²SCAN0 single point, 4 runs (spin-polarised): from 47 s to 90 s (both of those: 6 atoms, 605 k-points) on 16 vCPUs, summing to 4.8 min.", "r²SCAN0 relaxation, 3 runs (spin-polarised): from 1.9 min (3 atoms, 900 k-points, 4 steps) to 7.1 min (3 atoms, 1,210 k-points, 9 steps) on 16 vCPUs (AMD EPYC), summing to 14 min.", "Together these used 5.3 vCPU-hours."]}}